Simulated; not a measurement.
{"formula": "Ba3Ru2O9", "space_group": "R-3c", "property": "a calculation that gave no result", "of": {"calculation": "the electrons' response", "settings": {"functional": "hse06"}}, "method": {"name": "the electrons' response in HSE06, for the crystal as relaxed in r²SCAN", "program": "dft"}, "notes": ["The remaining notes are on the crystal's structure and ground state.", "Without a U, r²SCAN can turn an insulating oxide or halide with moments into a metal.", "r²SCAN can give a metal moments that are too large, or that the real one lacks, and can choose the wrong order."], "caution": "The crystal's structure or ground state is in some doubt; see the notes after the results.", "structure": {"cell": {"a": 10.013, "c": 13.894}, "sites": [["Ba", "18e", 0.3329, 0, 0.25], ["Ru", "12c", 0, 0, 0.1476], ["O", "18e", 0.853, 0, 0.25], ["O", "36f", 0.0003, 0.1613, 0.4126]], "relaxed_in": "r²SCAN", "starting_structure": "a calculated one from the Alexandria database"}, "ground_state": {"method": "r²SCAN", "program": "dft", "energy_above_hull_meV_per_atom": 0, "magnetic_order": "ferromagnetic"}, "notes_on_the_results": {"notes": ["The electrons, or their response, did not reach self-consistency.", "The remaining notes are on the crystal's structure and ground state.", "The Ru ions lie on a symmetry axis and, by a rough count from the net moment, may have their d level partly filled. Uniform strains that split it led to no clearly lower state, but no run started from a Jahn–Teller distortion that alternates from ion to ion. So r²SCAN could have missed a gap that needs such a distortion, or an order of the orbitals or charges.", "The ground state leaves out spin–orbit coupling, which is strong on Ru, and can change or remove the moments, and with them the order and any gap."]}, "run_times": {"this_calculation": ["HSE06 single point (28 atoms, 3×3×3 k-mesh, spin-polarised): 95 s on 16 vCPUs (AMD EPYC).", "HSE06 DFPT permittivity and Born charges with their ground state, stopped by an error, 2 runs (28 atoms, 3×3×3 k-mesh, spin-polarised): 13 to 14 min each on 32 vCPUs (AMD EPYC).", "Together these used 15 vCPU-hours."]}}